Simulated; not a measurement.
{"formula": "CaPd3V4O12", "space_group": "R-3", "property": "magnetocrystalline anisotropy and orbital moments", "method": {"name": "r²SCAN with spin–orbit coupling, by second variation with a local stand-in for r²SCAN's exchange–correlation kernel in the spins' response", "program": "dft", "known_error": "On 20 ferromagnetic metals in our tests, given their measured structures and orders, it had the measured easy direction for 15 and the anisotropy constant within a factor of two for 10, but another order can reverse its sign."}, "notes": ["The finest k-mesh has 1,728 points, with 118 empty bands and a smearing of 0.1 eV.", "An element's sites are numbered as they come in the structure.", "The remaining notes are on the crystal's structure and ground state.", "The measured crystal that matches it was made under high pressure, and may be only metastable at normal pressure.", "r²SCAN+U can choose the wrong magnetic order, or give one to a crystal that really has none.", "A U can give moments to a compound with one d electron that really has none, as it does the metal SrVO₃, and VO₂, whose ions really pair.", "With a U, an order of the d orbitals can distort a crystal far more than it really does."], "caution": "The crystal's structure or ground state is in some doubt; see the notes after the results.", "structure": {"cell": {"a": 10.525, "c": 6.373}, "sites": [["Ca", "3a", 0, 0, 0], ["Pd", "9e", 0.5, 0, 0], ["V", "3b", 0, 0, 0.5], ["V", "9d", 0.5, 0, 0.5], ["O", "18f", 0.0211, 0.1568, 0.6836], ["O", "18f", 0.0421, 0.2605, 0.0683]], "relaxed_in": "r²SCAN+U (U = 1 eV on V)", "starting_structure": "a measured one from the Crystallography Open Database"}, "values": {"anisotropy_constant_MJ_per_m3": null}, "ground_state": {"method": "r²SCAN+U", "program": "dft", "energy_above_hull_meV_per_atom": 112, "magnetic_order": "ferromagnetic"}, "notes_on_the_results": {"notes": ["None of the figures below is given as a value, since it is an oxide or a halide that comes out as a metal, which is often false and then spoils the anisotropy.", "Spin–orbit coupling is added to the collinear state by second variation. In r²SCAN the spin moments within atomic spheres are Pd 0.04, V1 0.82, V2 0.88, O1 −0.05, O2 −0.06 μB. This calculation leaves out the U, so its moments and gap differ from the ground state's. The net spin moment gives μ₀M = 0.23 T.", "The easiest direction comes out as [1 0.33 −0.25]. Spins along [0.18 1 −0.29] cost 0.0054 meV per magnetic atom more, and along [0.14 0.17 1], the hardest, 0.0077. The barrier between the first two is K = 0.0171 MJ/m³, to within about 0.0044 from the k-points and their smearing.", "Orbital moments within atomic spheres, in second variation, with the spins along [1 0.33 −0.25] and then along [0.18 1 −0.29], and positive where parallel to the atom's spin: Pd 0.002 and 0.003; V1 −0.023 and −0.023; V2 −0.024 and −0.024 μB.", "The remaining notes are on the crystal's structure and ground state.", "The crystal's relaxation began in space group Im-3 with 20 atoms in the primitive cell, and didn't keep that symmetry.", "The crystal comes out as a metal with its U, which suits insulators: a U favours moments, and an order of charges or orbitals that would open a gap can be missed."]}, "run_times": {"this_property": ["r²SCAN single point with force-theorem magnetic anisotropy, 2 runs (20 atoms, 6×6×6 k-mesh, spin-polarised): 2.6 min and 8.6 min (12×12×12 k-mesh for the non-self-consistent bands) on 16 vCPUs (AMD EPYC).", "pymatgen, Ewald sums of magnetic dipoles: 1 s on 4 vCPUs (AMD EPYC).", "Together these used 3.0 vCPU-hours."]}}